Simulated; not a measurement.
{"formula": "K2PbUS4", "space_group": "P2/m", "property": "effective masses", "method": {"name": "r²SCAN+rVV10 without spin–orbit coupling or phonons, as the bare bands' conductivity masses, averaged over each edge's carriers at 300 K", "program": "The DFT code and BoltzTraP2 26.3.1"}, "notes": ["A carrier's mass is the harmonic mean over directions.", "The distance to the next band is the least at one k-point, among the states within 0.1 eV of the edge.", "The moments are held in their order, which a real crystal may have lost at 300 K. Another order, even of nearly the same energy, can halve or double a heavy mass.", "Values are capped at 50 mₑ. A heavier mass is only rough, and the interpolation's noise can make it far too light.", "In reality an actinide's 5f bands are much changed by spin–orbit coupling and by correlation, which are left out, so the figures for any edge that is made of them are only a rough guide.", "The remaining notes are on the crystal's structure and ground state.", "A partly filled 5f shell has several states in r²SCAN, and a calculation can end in one that is up to 0.1 eV per atom above the lowest, with another gap and another ranking of the magnetic orders.", "The ground state's moments on uranium are the spins alone, without the orbital moments that spin–orbit coupling brings. The real moments on uranium, and their order, may be quite different, or they may vanish.", "r²SCAN puts the filled 5f levels of uranium too high and the empty ones too low, so the real gap may be much wider than r²SCAN's.", "r²SCAN+rVV10 can choose the wrong magnetic order, or give one to a crystal that really has none."], "caution": "Some of these results are doubtful; see the notes after them.", "structure": {"cell": {"a": 7.289, "b": 4.168, "c": 7.562, "beta": 108.07}, "sites": [["K", "1a", 0, 0, 0], ["K", "1e", 0.5, 0.5, 0], ["Pb", "1f", 0, 0.5, 0.5], ["U", "1g", 0.5, 0, 0.5], ["S", "2m", 0.2654, 0, 0.7104], ["S", "2n", 0.283, 0.5, 0.294]], "relaxed_in": "r²SCAN+rVV10", "starting_structure": "a calculated one from the Alexandria database"}, "values": {"electron_mass_mₑ": 5.3, "electron_masses_by_direction_mₑ": {"along b": 2.9, "along c": 4.7, "normal to the bc plane": "over 50"}, "electron_density_of_states_mass_mₑ": 4.4, "effective_density_of_conduction_states_at_300_K_per_cm3": 2.3e+20, "distance_to_the_next_conduction_band_of_its_spin_eV": 0.07, "hole_mass_mₑ": 2.6, "hole_masses_by_direction_mₑ": {"along b": 0.88, "along c": "over 50", "normal to the bc plane": "over 50"}, "hole_density_of_states_mass_mₑ": 5.4, "effective_density_of_valence_states_at_300_K_per_cm3": 3.2e+20, "distance_to_the_next_valence_band_of_its_spin_eV": 0.31}, "ground_state": {"method": "r²SCAN+rVV10", "program": "dft", "energy_above_hull_meV_per_atom": 0, "magnetic_order": "antiferromagnetic", "kind_of_order_is_decided_in_this_method": false}, "notes_on_the_results": {"notes": ["Electrons: 2.88 mₑ along b, 4.65 along c and 2400 normal to the bc plane, with a harmonic mean of 5.33. Their density-of-states mass, with all bands and valleys, is 4.38 mₑ. At the edge's own wavevector, the next band of its spin lies 0.15 eV higher. Among the states within 0.1 eV of the edge, that vertical distance falls to about 0.07 eV.", "Holes: 0.88 mₑ along b, 170 along c and 60000 normal to the bc plane, with a harmonic mean of 2.62. Their density-of-states mass, with all bands and valleys, is 5.41 mₑ. At the edge's own wavevector, the next band of its spin lies 0.41 eV lower. Among the states within 0.1 eV of the edge, that vertical distance falls to about 0.31 eV.", "The gap of these bands, 0.73 eV, is well under HSE06's, 2.46, so their edges may be other states than the real ones, or have other shapes.", "The magnetic cell is twice as large as the crystal's primitive cell. That folds the bands, so the next band can be the same one, brought from another wavevector.", "The remaining notes are on the crystal's structure and ground state.", "The magnetic order is undecided, since the lowest states are too close to rank with confidence."], "on_the_method": {"known_error": "We have no test on magnets or on bands as narrow as its electrons', whose masses depend strongly on the functional, and whose real carriers often hop as small polarons."}}, "run_times": {"this_property": ["r²SCAN+rVV10 single point with band energies, 5 runs (16 atoms, 100 k-points, spin-polarised): from 31 s (bands at 39 k-points) to 2.6 min (bands at 320 k-points) on 16 vCPUs (Intel Xeon), summing to 6.5 min.", "BoltzTraP2, band interpolation and Boltzmann transport (16 atoms, 10 bands, 315 irreducible k-points): 4 s on 4 vCPUs (AMD EPYC).", "Together these used 1.7 vCPU-hours."]}}